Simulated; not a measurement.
{"formula": "Na2O", "space_group": "Fm-3m", "property": "relaxed structure and ground state", "method": {"name": "BEEF-vdW", "program": "VASP 6.6.1", "in_general": "The crystal is relaxed with density functional theory in VASP, a plane-wave PAW code, using BEEF-vdW, a nonlocal van der Waals functional that was trained on molecules, solids and surfaces, with spin. DFT starts from a learned potential's guess (PET-MAD or PET-OMat) where that lies near the starting structure, and from the starting structure too where the guess goes far. A few collinear magnetic orders are tried wherever a moment survives, and the relaxation keeps the starting symmetry unless such an order lowers it. All this is at 0 K, for perfectly ordered crystals, without zero-point energy, spin–orbit coupling or a Hubbard U. VASP gives the energies, forces and stresses, and our own optimiser moves the atoms and the cell, with the stress corrected for the finite cutoff."}, "structure": {"cell": {"a": 5.62}, "sites": [["Na", "8c", 0.25, 0.25, 0.25], ["O", "4a", 0, 0, 0]], "relaxed_in": "BEEF-vdW", "starting_structure": "a measured one from the Crystallography Open Database", "before_relaxation": {"space_group": "Fm-3m", "cell": {"a": 5.55}, "sites": [["Na", "8c", 0.25, 0.25, 0.25], ["O", "4a", 0, 0, 0]]}}, "values": {"volume_Å3_per_atom": 14.79, "density_g_per_cm3": 2.32, "formation_energy_eV_per_atom": -1.275, "band_gap_eV": 1.96, "least_direct_gap_eV": 1.96, "magnetic_order": "none"}, "measured": ["Measured at an unlisted temperature: a = 5.550 Å (Zintl et al., Zeitschrift für Elektrochemie und angewandte physikalische Chemie 40, 588, 1934; COD 1010876). Cells that old were often given in kX units, and so may be 0.2% too short. The relaxed volume is 3.8% larger."], "notes_on_the_results": {"notes": ["Relaxed Na₂O: space group Fm-3m, 3 atoms in the primitive cell, 14.79 Å³ per atom, 2.32 g/cm³", "Neighbours: Na has 4 O at 2.43 Å [NaO₄ tetrahedron]. O has 8 Na at 2.43 Å [ONa₈ cube]. The shortest Na–Na distance is 2.81 Å.", "Formation energy: −1.275 eV per atom, from bcc Na (space group Im-3m) and O₂ molecules.", "Magnetism: no moments survive from a start with parallel spins.", "Band gap (BEEF-vdW): 1.96 eV, direct, at Γ. The valence bands are as high at a point near k = (0.21, 0.21, 0.03), to within 0.01 eV. Here k is in the reciprocal axes of the conventional cell."]}, "run_times": {"this_calculation": ["VASP, BEEF-vdW single point, 2 runs (3 atoms): 14 s (432 k-points) and 15 s (5×5×5 k-mesh, spin-polarised, light settings) on 16 vCPUs.", "The learned potential PET-OMat, finite-difference Hessian to precondition DFT's relaxation (3 atoms): 11 s on 4 vCPUs (AMD EPYC).", "VASP, BEEF-vdW relaxation (3 atoms, 5×5×5 k-mesh, 4 steps): 29 s on 16 vCPUs (AMD EPYC).", "VASP, BEEF-vdW single point with band energies (3 atoms, 6×6×6 k-mesh, bands at 78 k-points): 19 s on 16 vCPUs (AMD EPYC).", "Together these used 21 vCPU-minutes."]}}